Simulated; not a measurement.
{"formula": "Pb2(BO3)Br", "space_group": "P321", "property": "point defect", "of": {"defect": "Se on Br's site"}, "method": {"name": "r²SCAN supercell at one k-point, searched from several starting structures in PBEsol, corrected for its size, and set against HSE06's band edges", "program": "VASP 6.6.1, with our DFT code for the band edges and the permittivity, and pydefect 0.10.1 for the correction", "known_error": "Twenty-four acceptors' levels were 0.26 eV from measured ones on average, and mostly too deep; formation energies were 0.5 eV off for Schottky and Frenkel pairs, nearly all in halides, and a like calculation of neutral oxygen vacancies was 0.8 eV off."}, "notes": ["Charges from +3 to −1 were calculated, in a supercell of 56 atoms whose images lie 10.0 Å apart. There, at one mean-value k-point, away from Γ, VASP relaxed 18 defect structures with PBEsol, and then, with r²SCAN, the best at each charge that the defect held. A relaxation stops, often at its first step in the second functional, once it is predicted to gain under 4 meV more in the first or 8 meV in the second, and that gain is counted. One that runs out of steps may have up to 50 meV left. The size correction (after Kumagai and Oba) uses a static permittivity of 10.9 to 14.5 by axis.", "The remaining notes are on the crystal's structure and ground state.", "The gap in r²SCAN is typically 20 to 30% too narrow, by our tests.", "With spin–orbit coupling a gap in r²SCAN is usually too narrow, so it needn't be nearer the real one than the gap without."], "caution": "Some of these results are doubtful; see the notes after them.", "structure": {"cell": {"a": 4.99, "c": 6.79}, "sites": [["Pb", "2d", "1/3", "2/3", 0.21], ["B", "1a", 0, 0, 0], ["O", "3e", 0.7238, 0, 0], ["Br", "1b", 0, 0, 0.5]], "relaxed_in": "r²SCAN", "starting_structure": "a calculated one from the Open Quantum Materials Database"}, "values": {"host_band_gap_eV": 4.29, "stable_charges": [3, 1, 0, -1], "transition_levels": [{"charges": "+3/+1", "above_valence_band_eV": 0.36, "below_conduction_band_eV": 3.93}, {"charges": "+1/0", "above_valence_band_eV": 0.89, "below_conduction_band_eV": 3.4}, {"charges": "0/-1", "above_valence_band_eV": 1.34, "below_conduction_band_eV": 2.95}], "formation_energy_with_fermi_level_at_valence_band_top_eV": {"+3": -0.35, "+2": 0.17, "+1": 0.36, "0": 1.24, "-1": 2.58}, "formation_energy_with_fermi_level_in_mid_gap_eV": 0.44, "growth_for_these_energies": {"favours_the_defect": "most", "chemical_potentials_from_elements_at_0_K_eV": {"Se": -0.17, "Br": -1.37}, "in_equilibrium_with": ["solid Pb₂B₂O₅ from the Materials Project", "solid PbSe from the Materials Project", "solid PbSeO₃ from the Materials Project"]}, "unpaired_electrons": {"+3": 0, "+1": null, "0": 1, "-1": 0}, "capture_of_a_carrier": {"charge_before": 0, "captures": "electron", "zero_phonon_line_eV": 2.95, "relaxation_energy_eV": 0.68, "mean_phonon_energy_meV": 44, "huang_rhys_factor": null, "classical_barrier_to_nonradiative_capture_eV": 1.88, "emission_peak_if_radiative_eV": 2.26, "emission_width_at_300_K_eV": 0.49}}, "ground_state": {"method": "r²SCAN", "program": "our DFT code", "energy_above_hull_meV_per_atom": 0, "magnetic_order": "none"}, "notes_on_the_results": {"notes": ["Aligned by the mean electrostatic potential, HSE06's valence-band top lies 0.37 eV below r²SCAN's, and its conduction-band bottom 0.21 eV above r²SCAN's, whose gap is 3.70 eV with the supercell's settings. These values leave out spin–orbit coupling, which narrows the ground state's gap by 0.37 eV. Unless it is said below, a deep level stays put while those edges move, so its depth changes by that edge's shift.", "The level (+3/+1) takes more than one electron at once (negative U), and there the charge +2 lies 0.16 eV higher.", "At a charge of −1, it has 6 Pb at 3.34 to 3.37 Å, 2 B at 3.40 Å and 6 O at 3.66 to 3.70 Å, where Br had 2 B at 3.39 Å, 6 Pb at 3.49 Å and 6 O at 3.66 Å. At a charge of 0, with one unpaired electron and 61% of the atoms' spin on one Se, it has 5 Pb at 3.01 to 3.51 Å, 2 B at 3.33 to 3.54 Å and 5 O at 3.53 to 3.76 Å, where Br had 2 B at 3.39 Å, 6 Pb at 3.49 Å and 6 O at 3.66 Å (of which 1 Pb is now 3.81 Å away and 1 O is now 3.88 Å away), and lies 0.4 Å off the site. At a charge of +1, it has 4 Pb at 2.59 to 3.59 Å, 1 B at 3.35 Å and 4 O at 3.39 to 3.77 Å, where Br had 2 B at 3.39 Å, 6 Pb at 3.49 Å and 6 O at 3.66 Å (of which 2 Pb are now 3.84 to 4.38 Å away, 1 B is now 3.75 Å away and 2 O are now 3.96 to 4.19 Å away), and lies 0.9 Å off the site. At a charge of +3, it has 1 Br at 2.34 Å, 2 Pb at 2.80 to 2.84 Å and 1 O at 3.86 Å, where Br had 2 B at 3.39 Å, 6 Pb at 3.49 Å and 6 O at 3.66 Å (of which 4 Pb are now 4.16 to 5.51 Å away, 2 B are now 4.10 to 4.20 Å away and 5 O are now 3.95 to 5.11 Å away), and lies 2.3 Å off the site.", "At a charge of 0 the defect can capture an electron from the conduction-band bottom, which frees 2.95 eV. The atoms then move, by 6.3 amu^½ Å in mass-weighted distance, and give 0.68 eV to phonons, so the emission peaks at 2.26 eV. Of that relaxation, 0.29 eV is the correction for the cell's size, mostly for the ions' polarisation beyond it. The motion and its forces are only those within the cell. By the forces that set off that motion, the phonons' mean energy is 44 meV, and so the Huang–Rhys factor is 15. That makes the band 0.41 eV wide at half its height in the cold, and 0.49 eV at 300 K. The two states' parabolas cross 1.9 eV up, which is the classical barrier to capture without light. Any error in HSE06's gap passes into these energies. Stiff modes rule the phonons' mean energy, and far softer ones the atoms' motion, so that Huang–Rhys factor can't be trusted. The electron is taken from its band's edge, though by this method it first traps itself in this crystal, by 0.35 eV, which would lower the zero-phonon line by as much. In our tests in GaN, this method's emission peaks were 0.15 to 0.9 eV too low.", "The spin isn't settled, since with two unpaired electrons the charge of +1 lies only about 0.14 eV higher than with none.", "Br₂ and O₂ are taken as no richer than at 1000 K and 1 bar, and all else is at 0 K. With the Fermi level less than 0.12 eV above the valence-band top, or less than 1.70 eV below the conduction-band bottom, its energy is below zero, so it would form until it had pushed the Fermi level back.", "The level (+3/+1) lies inside r²SCAN's own valence band, and would leave the gap if it moved with that edge to HSE06's. By this method, the last hole at a charge of +3 is bound hardly more deeply, if at all, than one that traps itself in the perfect crystal, which gains 0.38 eV with its self-interaction avoided. So it may belong or pass to the host, and that charge may not be stable. Each charge's spin was chosen at a k-point that splits degenerate levels, and in PBEsol unless another came close there, so a higher one may be the true one. At a charge of +3 it has moved so far that it is really an interstitial beside a vacancy. Only the nearest neighbours are listed, so longer bonds may be left out. In such a compound of Pb, HSE06's gap may be too wide as well as too narrow, and the levels' depths err with it. The edges' error also passes into the formation energies of charged states, and of those with a shallow or localised carrier."]}, "run_times": {"this_property": ["Our DFT code, r²SCAN single point, 2 runs (7 atoms): 6 s (100 k-points) and 17 s (288 k-points) on 4 vCPUs.", "Our DFT code, HSE06 single point with band energies (7 atoms, 36 k-points, bands at 1 k-point): 14 s on 16 vCPUs (AMD EPYC).", "Our DFT code, r²SCAN single point with band energies (7 atoms, 144 k-points, bands at 4 k-points): 11 s on 4 vCPUs (Intel Xeon).", "Our DFT code, r²SCAN DFPT Γ-point phonons, permittivity and Born charges with their ground state (7 atoms, 100 k-points, further k-points of its own for the field's response): 33 s on 16 vCPUs (Intel Xeon).", "pydefect, finite-size charge corrections, 23 runs: 2 to 4 s each on 4 vCPUs (AMD EPYC), summing to 60 s.", "Its runs, timed or not, include those on the perfect crystal, and any on an element, but not those behind its hull of competing phases."]}}